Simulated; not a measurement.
{"formula": "Ru2Ir3Zn", "space_group": "P4/mmm", "property": "plasma frequency and Fermi velocity", "method": {"name": "r²SCAN", "program": "The DFT code and BoltzTraP2 26.3.1", "known_error": "In our tests on 28 metals, its plasma frequencies missed the measured ones by 13% in the median and were mostly too high, most of all in the magnets Fe and FeSn, at 1.7 and 2.6 times the measured."}, "notes": ["BoltzTraP2 interpolated the bands from 588 irreducible k-points. The sums over the Fermi surface are at 300 K, without spin–orbit coupling. The plasma frequency is Drude's, unscreened. All electrons are taken to have one mean free path λ, which isn't calculated. Correlations that make electrons heavier are left out."], "structure": {"cell": {"a": 2.711, "c": 11.32}, "sites": [["Ru", "2g", 0, 0, 0.1704], ["Ir", "1c", 0.5, 0.5, 0], ["Ir", "2h", 0.5, 0.5, 0.3298], ["Zn", "1b", 0, 0, 0.5]], "relaxed_in": "r²SCAN", "starting_structure": "a calculated one from the Alexandria database"}, "values": {"plasma_frequency_eV": 6.78, "rms_fermi_velocity_1e5_m_per_s": 6.2, "resistivity_times_mean_free_path_1e-16_ohm_m2": 7.09, "lowest_plasma_frequency_eV": 5.15, "highest_plasma_frequency_eV": 7.47, "resistivity_times_mean_free_path_along_best_axis_1e-16_ohm_m2": 5.85, "resistivity_times_mean_free_path_along_worst_axis_1e-16_ohm_m2": 12.3}, "ground_state": {"method": "r²SCAN", "program": "dft", "energy_above_hull_meV_per_atom": 24, "magnetic_order": "none"}, "notes_on_the_results": {"notes": ["The plasma frequency is 7.47 eV in the ab plane and 5.15 along c, with a root mean square of 6.78. On their own k-mesh, these sums have 0.64 states per eV and atom at the Fermi level.", "The resistivity times λ is 5.85 × 10⁻¹⁶ Ω m² in the ab plane and 12.3 along c, with a harmonic mean of 7.09."]}, "run_times": {"this_property": ["r²SCAN single point with band energies, 4 runs (6 atoms, 512 k-points): from 11 s (bands at 98 k-points) to 20 s (bands at 320 k-points) on 4 vCPUs (AMD EPYC), summing to 68 s.", "r²SCAN single point with band energies (6 atoms, 512 k-points, bands at 588 k-points): 7 s on 16 vCPUs (AMD EPYC).", "BoltzTraP2, band interpolation and Boltzmann transport, 3 runs (6 atoms, 13 bands): from 15 s (588 irreducible k-points) to 18 s (225 irreducible k-points) on 4 vCPUs (AMD EPYC), summing to 49 s.", "Together these used 9.7 vCPU-minutes."]}}